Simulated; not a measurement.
{"formula": "BaMo2O2(P2O7)2", "space_group": "P2_1/c", "property": "altermagnetism and spin splitting", "method": {"name": "r²SCAN+U (U = 2.7 eV on Mo)", "program": "dft", "known_error": "Its classing of a given order agreed with a second analysis for all 137 antiferromagnets in our tests, so it is as sure as the calculated order and structure."}, "notes": ["In the calculated order, spins are opposed in all of the Mo–Mo pairs at 4.74 Å and in none at 5.39 Å. The real crystal's pattern can be another.", "The remaining notes are on the crystal's structure and ground state.", "The gap in r²SCAN+U may be too narrow, but a U on Mo or W can also open a gap in a crystal that is really a metal.", "r²SCAN+U can choose the wrong magnetic order, or give one to a crystal that really has none.", "A U can give moments to a compound with one d electron that really has none, as it does the metal SrVO₃, and VO₂, whose ions really pair."], "values": {"is_altermagnet": false, "largest_spin_moment_within_a_sphere_μB": 0.43, "best_other_order_less_best_altermagnet_meV_per_magnetic_atom": -3.7}, "structure": {"cell": {"a": 8.039, "b": 7.931, "c": 12.33, "beta": 128.98}, "sites": [["Ba", "2a", 0, 0, 0], ["Mo", "4e", 0.3845, 0.2226, 0.8386], ["P", "4e", 0.0355, 0.6022, 0.2108], ["P", "4e", 0.3455, 0.091, 0.567], ["O", "4e", 0.0889, 0.1437, 0.2361], ["O", "4e", 0.1114, 0.7484, 0.178], ["O", "4e", 0.139, -0.001, 0.4356], ["O", "4e", 0.2052, 0.0279, 0.8113], ["O", "4e", 0.2782, 0.1939, 0.6391], ["O", "4e", 0.3806, 0.6235, 0.5803], ["O", "4e", 0.4245, 0.2118, 0.5124], ["O", "4e", 0.4954, 0.0445, 0.3366]], "relaxed_in": "r²SCAN+U (U = 2.7 eV on Mo)", "starting_structure": "a calculated one from the Materials Project"}, "ground_state": {"method": "r²SCAN+U", "program": "dft", "energy_above_hull_meV_per_atom": 0, "magnetic_order": "antiferromagnetic"}, "notes_on_the_results": {"notes": ["It isn't an altermagnet, since an inversion takes one spin's atoms to the other's, which makes the two spins' bands the same at every k-point. Of the orders that were searched, the best altermagnet lies 3.7 meV per Mo higher. That compares the best order of each sort on the structure and k-points of the search's rougher runs, and so leaves out what each gains by relaxing.", "The remaining notes are on the crystal's structure and ground state.", "Another structure of this formula, a measured one (COD 1001448) in space group P2_1/c too but with its atoms arranged differently, lies 6 meV per atom above the crystal."]}}